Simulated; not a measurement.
{"formula": "Ba7LaRh3", "space_group": "R3m", "property": "magnetic ground state among collinear orders", "method": {"name": "r²SCAN+rVV10", "program": "dft", "known_error": "On metals with no moment on V to Ni or in an f shell in our tests, it told rightly whether a magnet has a net moment or is an antiferromagnet in 4 of 7, gave moments to 7 of 18 that have no magnetic order, and made weak magnets' moments several times too large. Its competing phases and elements may have used any of our builds. Put on one zero, their energies agreed within 0.13 meV per atom in nine of ten, but about one magnetic run in fifty ended in another state."}, "notes": ["The moments are spins alone, and a site's is that within a sphere whose radius is about 0.4 of its atom's shortest bond.", "A label such as Ba2 counts that element's sites, in the structure's order.", "The polarisation is averaged over about 0.1 eV.", "This is the lowest state found from 18 collinear starts."], "caution": "Some of these results are doubtful; see the notes after them.", "structure": {"cell": {"a": 8.807, "c": 21.536}, "sites": [["Ba", "3a", 0, 0, 0], ["Ba", "9b", 0.1635, 0.8365, 0.3258], ["Ba", "9b", 0.1691, 0.8309, 0.8194], ["La", "3a", 0, 0, 0.469], ["Rh", "9b", 0.1751, 0.8249, 0.0774]], "relaxed_in": "r²SCAN+rVV10", "starting_structure": "a calculated one from the Alexandria database"}, "values": {"magnetic_order": "ferrimagnetic", "kind_of_order_is_decided_in_this_method": true, "net_moment_μB_per_formula_unit": 0.16, "magnetisation_T": 0.004, "site_moments_μB": {"Ba2": 0.01, "La": 0.01, "Rh": -0.01}, "spin_polarisation_at_fermi_level_percent": 12}, "ground_state": {"method": "r²SCAN+rVV10", "program": "dft", "energy_above_hull_meV_per_atom": null}, "notes_on_the_results": {"notes": ["The crystal's relaxation moved far from the starting structure.", "The crystal's relaxation began in space group Cm with 11 atoms in the primitive cell, and ended within 0.03 Å of the higher symmetry of space group R3m.", "The spin density's absolute value adds up to 1.51 μB per formula unit, and the moments within atomic spheres, without their signs, to 0.06. Before it's relaxed, this state lies 6.9 meV per atom below the one without spin. DFT often gives a metal weak moments that the real one lacks, so this one's may not be real.", "The energy above the hull has no value, since the competing phases weren't searched for spins that no one atom holds, which could lower them too. The crystal's state without spin lies at least 41 meV per atom above the hull, by our list of measured and predicted phases in the same method, and perhaps much more."]}}